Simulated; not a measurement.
{"formula": "Mg2V2O7", "space_group": "P2_1/c", "property": "surface energy and band edges", "of": {"face": "(0 1 0)", "termination": "O (out of MgO5), with V at 1.09 Å, O at 1.94 Å, MgO4 (out of MgO5) at 2.06 Å and Mg at 2.20 Å beneath it as cut"}, "method": {"name": "r²SCAN on a slab, with HSE06 for the band edges that are marked so", "program": "dft", "known_error": "In our tests on ten faces, ionisation energies were on average 0.4 eV off in HSE06 and 0.8 in r²SCAN, and up to 1.1 and 1.7 too low (MgO), and seven faces' affinities 0.3 and 0.4 eV off on average, and up to 0.9 and 1.2; the surface energy is untested."}, "notes": ["The band edges are the crystal's own, and leave out the face's states in the gap.", "The cut isn't flat, but goes round some atoms.", "The cut breaks 9.8 Mg–O (2.02 to 2.12 Å) and 3.3 V–O (1.86 Å) bonds per nm², for the two new faces together.", "The slab is bare and stoichiometric. A learned potential (PET-OMat) chose its cut and starting positions, from which r²SCAN relaxed it, with its middle held. A reconstruction may have been missed.", "The remaining notes are on the crystal's structure and ground state.", "In our tests on thirteen oxides of pentavalent V, the gap in r²SCAN was from 13% narrower than the measured one to 30% wider, and more often wider."], "structure": {"cell": {"a": 6.602, "b": 8.388, "c": 9.457, "beta": 100.71}, "sites": [["Mg", "4e", 0.1469, 0.1215, 0.4637], ["Mg", "4e", 0.3077, 0.1105, 0.1811], ["V", "4e", 0.1931, 0.02, 0.8143], ["V", "4e", 0.3595, 0.7419, 0.0308], ["O", "4e", 0.0288, 0.0781, 0.2472], ["O", "4e", 0.149, 0.6216, 0.9956], ["O", "4e", 0.1718, 0.1309, 0.9598], ["O", "4e", 0.2519, 0.1406, 0.6845], ["O", "4e", 0.3226, 0.6278, 0.652], ["O", "4e", 0.3917, 0.6297, 0.3767], ["O", "4e", 0.4295, 0.1307, 0.399]], "relaxed_in": "r²SCAN", "starting_structure": "a measured one from the Crystallography Open Database", "slab": {"atoms": 132, "thickness_A": 25.2, "surface_cell": {"a": 6.6, "b": 9.46, "gamma": 79.3}}}, "values": {"surface_energy_J_per_m2": 0.62, "ionisation_energy_eV": 8.58, "electron_affinity_eV": 5.03, "ionisation_energy_hse06_eV": 9.35, "electron_affinity_hse06_eV": 4.57, "gap_at_face_eV": 3.4, "filled_surface_states_above_valence_top_eV": 0.15, "tensile_surface_stress_averaged_over_directions_N_per_m": 0.7, "outer_atoms_move_out_from_slab_middle_A": {"O": 0.34}}, "ground_state": {"method": "r²SCAN", "program": "dft", "energy_above_hull_meV_per_atom": 0, "magnetic_order": "none"}, "run_times": {"this_property": ["The learned potential PET-OMat, first guess at the structure, which DFT may not use (44 atoms): 10 s on 4 vCPUs (Intel Xeon).", "The learned potential PET-OMat, screening and relaxations of candidate slabs, 4 runs: from 2.4 min (at most 128 atoms, 1 face) to 12 min (at most 200 atoms, 8 faces) on 16 vCPUs, summing to 25 min.", "r²SCAN relaxation in a fixed cell, 6 runs (cell with vacuum): from 37 s (88 atoms, 4 k-points, 5 steps) to 89 s (132 atoms, 6 k-points, 5 steps) on 16 vCPUs, summing to 5.1 min.", "r²SCAN single point, 12 runs: from 10 s (44 atoms, 36 k-points) to 91 s (132 atoms, 12 k-points, cell with vacuum) on 16 vCPUs (AMD EPYC), summing to 7.0 min.", "r²SCAN single point with band energies, 3 runs (132 atoms, cell with vacuum): from 75 s (6 k-points, bands at 17 k-points) to 2.8 min (12 k-points, bands at 17 k-points) on 16 vCPUs (AMD EPYC), summing to 6.5 min.", "r²SCAN single point with band energies, 2 runs (44 atoms, bands at 1 k-point): 18 s (12 k-points) and 22 s (16 k-points) on 4 vCPUs (AMD EPYC).", "HSE06 single point with band energies (44 atoms, 12 k-points, bands at 3 k-points): 45 s on 16 vCPUs (AMD EPYC).", "HSE06 single point, 3 runs (88 atoms, 4 k-points, cell with vacuum): 77 s to 3.0 min each on 16 vCPUs (AMD EPYC), summing to 6.1 min.", "Together these used 14 vCPU-hours.", "These runs were for 3 cuts of its faces together."]}}